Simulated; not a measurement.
{"material": "amorphous SiO₂/largely crystalline HfO₂ with an oxide layer of 50% Sr and 50% V", "family": "dipole layers between amorphous silica and largely crystalline hafnia", "design": {"dopant": "V", "codopant": "Sr", "share": 50}, "added_cations_1e14_per_cm2": {"Sr": 3.63, "V": 3.63}, "method": "Learned potentials made this structure. NEP89 quenched the two films, and PET-MAD relaxed them, and then, with every mass set to 25 u, melted the middle of the stack at 5000 K, held it at 3200 K for 4.5 ps, cooled it to 1400 K in 9 ps and then to 100 K, and relaxed it. r²SCAN at 500 eV (PAW, Γ point, dipole correction) then relaxed it for up to 12 steps, towards 0.12 eV/Å. Atoms tagged 0 stayed where the potentials put them, and those tagged 2 moved as one body. The undoped stacks' and crystalline oxides' values were calculated beforehand in the DFT code, with the same PAW files. A threshold shift is the vacuum step of a blank, which is the same stack with a layer of HfO₂, less this stack's.", "check_against_measurements": "This method missed its check: for six elements, differences between mean shifts were 0.32 V off, where 0.25 was allowed and predicting no change gives 0.44. That supports a large change's direction, and not its size. The other quantities are unchecked. Measured with Sr alone, in other stacks: the most negative of five caps of unknown dose (Kirsch et al., Applied Physics Letters, 2008), whose shifts were 0.25 to 0.6 V in size (Sivasubramani et al., VLSI Symposium 2007). No measured shift was compared for V.", "limits": "There is no silicon channel, gate metal or fixed charge, and the layer was put at the interface by hand. The potentials have no explicit long-range electrostatics. PET-MAD's energies favour large dipoles more than r²SCAN's do, so it probably exaggerates differences between layers. The slab's free faces can set its gap. The melt's height is fixed by an assumed volume for each oxide, which the added thickness mostly repeats.", "note": "This is one small glass. Its step scatters from glass to glass by 0.6 to 1.2 V, depending on the layer, so only the mean of many is a prediction. A state's shares are as the DFT code divides it among the atoms, and another division would give other shares.", "zero_of_the_shifts": "The blank only adds HfO₂ to HfO₂, which should shift nothing, yet its vacuum step lies 0.26 ± 0.05 V from that of the stack with no layer, for an unknown cause. So the zero of these shifts is unsure by about that much, and those from the blank were mostly more negative than the measured ones.", "threshold_shift_of_all_cells_V": {"mean": -0.648, "standard_error": 0.08, "cells": 126, "mean_from_the_stack_with_no_layer": -0.387}, "r2SCAN": {"vacuum_step_hafnia_less_silica_eV": -0.34, "slab_gap_eV": 2.428, "highest_filled_state_shares": {"Si": 0.0, "O": 0.94, "Hf": 0.05, "V": 0.0, "Sr": 0.01}, "lowest_empty_state_shares": {"Si": 0.0, "O": 0.26, "Hf": 0.01, "V": 0.72, "Sr": 0.0}, "threshold_shift_V": -1.033, "largest_force_left_eV_per_angstrom": 0.071, "dopants": {"Sr": {"effective_coordination_number": 5.7, "oxygen_bond_angstrom": 2.552, "share_of_its_oxygens_on_Si": 0.46, "share_of_its_oxygens_on_Hf": 0.42}, "V": {"effective_coordination_number": 3.83, "oxygen_bond_angstrom": 1.722, "share_of_its_oxygens_on_Si": 0.31, "share_of_its_oxygens_on_Hf": 0.44}}, "Si_O_Si_bridges": 44, "oxygens_on_one_Si": 9, "O_O_bonds": 0}, "structure_from_the_learned_potentials": {"cell_angstrom": [10.5, 10.5, 30.0], "elements": "Si Si Si O Si O Si O O O O Si Si Si Si O O Si O Si Si O O Si O Si O O Si O O Si O Si O Si Si O Si Si Si O O O O O O O O Si O O O O Si O O O O O O O O O O O O O O O O O O Hf Hf O O O O O O O O O Hf O O O O O O O O Hf O O O Hf O Hf O O Hf O Hf Hf Hf O O O Hf O O Hf Hf O O Hf O O Hf Hf O O O Hf Hf O O Hf Hf O Hf O O O O Hf Hf O O Hf O O O V V O O O V O O O Sr O O O O Sr Sr O V O Sr O", "tags": "1011110001110111010111011010011010000100011100000101010010010000010101112111121121112221222121112212112211222222221122221121211112112121121212211111111111111111111111", "positions_angstrom": [[2.886, 6.967, 11.534], [4.583, 10.281, 6.418], [5.62, 6.008, 11.445], [0.39, 10.475, 11.893], [6.366, 6.809, 16.379], [8.183, 3.783, 10.402], [7.96, 3.932, 8.804], [3.571, 0.845, 5.66], [2.392, 4.998, 7.922], [1.038, 3.638, 13.238], [5.995, 6.756, 10.043], [7.621, 5.217, 13.968], [2.43, 1.911, 6.177], [4.035, 0.557, 11.668], [4.297, 3.218, 10.68], [3.198, 0.69, 10.231], [4.439, 0.126, 8.021], [1.534, 4.289, 11.849], [9.932, 1.533, 7.677], [9.175, 4.807, 11.191], [9.427, 10.116, 11.247], [5.219, 4.488, 11.048], [4.771, 2.489, 9.199], [1.622, 9.691, 12.603], [2.719, 3.603, 10.927], [3.667, 1.329, 8.823], [3.159, 6.524, 9.99], [2.744, 3.464, 5.749], [8.448, 7.494, 6.975], [4.886, 7.104, 15.807], [2.861, 0.229, 12.742], [3.612, 7.319, 6.705], [1.896, 3.528, 18.408], [7.721, 10.218, 6.237], [0.664, 5.128, 6.056], [2.115, 6.365, 8.754], [6.062, 6.389, 8.444], [9.005, 0.742, 10.072], [2.249, 4.91, 6.298], [8.604, 1.15, 8.53], [9.87, 1.815, 6.073], [5.296, 10.128, 11.799], [6.57, 5.45, 17.214], [8.91, 6.259, 10.529], [9.361, 3.34, 5.735], [0.924, 1.578, 5.608], [7.606, 2.42, 8.345], [9.434, 7.773, 8.253], [8.337, 8.736, 5.935], [9.829, 7.338, 9.731], [4.711, 6.505, 7.584], [4.656, 2.108, 11.816], [7.852, 10.403, 7.849], [8.245, 10.07, 12.316], [9.651, 4.77, 6.479], [9.295, 4.494, 8.052], [0.725, 6.572, 9.519], [6.132, 10.405, 5.891], [3.072, 6.178, 5.649], [9.015, 4.832, 14.989], [4.128, 8.732, 6.119], [7.008, 7.414, 7.669], [8.808, 6.131, 6.145], [6.715, 4.896, 8.433], [2.352, 7.602, 7.715], [6.861, 8.098, 17.252], [8.712, 0.802, 5.493], [2.178, 8.397, 11.734], [2.51, 1.845, 7.804], [9.759, 8.669, 10.592], [6.751, 6.081, 12.612], [0.185, 4.311, 10.939], [8.66, 1.676, 24.433], [3.334, 6.974, 20.287], [8.599, 10.296, 20.314], [2.057, 8.574, 20.628], [9.317, 1.673, 20.755], [8.63, 3.426, 22.479], [2.064, 5.239, 20.373], [6.811, 3.117, 19.469], [0.975, 8.662, 24.507], [1.859, 10.264, 18.741], [9.807, 5.178, 20.879], [4.567, 5.141, 20.786], [4.784, 5.164, 22.963], [8.663, 8.668, 24.443], [8.627, 10.415, 22.487], [9.684, 3.637, 18.801], [5.904, 3.417, 22.667], [3.414, 1.668, 24.445], [8.633, 6.926, 22.477], [2.017, 1.705, 20.485], [0.66, 6.92, 22.678], [3.062, 3.361, 20.33], [3.748, 5.414, 17.474], [0.703, 5.365, 17.085], [3.415, 8.659, 24.433], [7.374, 6.917, 24.059], [1.531, 0.55, 16.051], [10.04, 5.172, 22.964], [9.204, 2.222, 14.076], [0.417, 8.664, 16.795], [7.368, 3.422, 24.059], [3.381, 6.897, 22.485], [8.624, 6.931, 20.43], [3.09, 10.447, 20.31], [10.04, 8.667, 22.976], [3.374, 10.421, 22.488], [3.375, 3.408, 22.479], [3.413, 5.155, 24.439], [10.04, 1.669, 22.971], [0.973, 1.67, 24.502], [0.97, 5.17, 24.497], [7.371, 10.419, 24.067], [5.855, 8.857, 19.015], [9.919, 6.896, 18.873], [0.652, 3.419, 22.681], [2.125, 10.415, 24.077], [6.224, 8.665, 24.491], [0.653, 10.417, 22.693], [8.509, 3.545, 20.356], [5.65, 4.968, 18.973], [6.219, 5.168, 24.488], [3.866, 3.316, 15.487], [8.66, 5.176, 24.43], [0.541, 5.085, 19.024], [5.558, 1.65, 18.843], [4.382, 3.335, 18.798], [4.592, 1.622, 20.755], [2.123, 6.911, 24.07], [0.732, 8.694, 19.033], [4.499, 10.373, 18.701], [4.783, 1.669, 22.969], [9.883, 8.659, 20.863], [6.221, 1.674, 24.492], [6.989, 0.25, 19.199], [7.363, 8.486, 20.276], [4.791, 8.663, 22.966], [2.28, 4.209, 16.554], [5.899, 10.418, 22.683], [5.642, 1.461, 14.407], [2.124, 3.415, 24.068], [5.906, 6.914, 22.668], [4.997, 7.005, 18.991], [4.597, 8.75, 20.783], [10.142, 3.497, 14.419], [3.291, 6.938, 16.683], [8.731, 4.651, 12.729], [7.313, 6.638, 14.966], [6.575, 3.995, 14.322], [5.512, 2.811, 15.331], [0.606, 3.121, 15.769], [4.417, 6.909, 12.135], [9.698, 10.058, 18.746], [9.443, 6.792, 16.454], [2.391, 6.196, 15.522], [5.99, 2.271, 16.878], [3.07, 8.766, 16.315], [2.0, 5.802, 12.221], [7.17, 1.794, 12.496], [0.404, 1.566, 18.114], [2.303, 7.29, 18.416], [1.566, 9.455, 15.799], [1.209, 9.118, 14.062], [6.386, 8.642, 13.195], [7.346, 5.465, 20.048]]}, "structure_after_r2SCAN": {"cell_angstrom": [10.5, 10.5, 30.0], "elements": "Si Si Si O Si O Si O O O O Si Si Si Si O O Si O Si Si O O Si O Si O O Si O O Si O Si O Si Si O Si Si Si O O O O O O O O Si O O O O Si O O O O O O O O O O O O O O O O O O Hf Hf O O O O O O O O O Hf O O O O O O O O Hf O O O Hf O Hf O O Hf O Hf Hf Hf O O O Hf O O Hf Hf O O Hf O O Hf Hf O O O Hf Hf O O Hf Hf O Hf O O O O Hf Hf O O Hf O O O V V O O O V O O O Sr O O O O Sr Sr O V O Sr O", "tags": "1011110001110111010111011010011010000100011100000101010010010000010101112111121121112221222121112212112211222222221122221121211112112121121212211111111111111111111111", "positions_angstrom": [[2.963, 7.0, 11.473], [4.583, 10.281, 6.418], [5.694, 6.012, 11.435], [0.491, 10.504, 11.797], [6.799, 6.869, 16.158], [8.242, 3.781, 10.397], [7.96, 3.932, 8.804], [3.571, 0.845, 5.66], [2.392, 4.998, 7.922], [1.221, 3.713, 13.213], [6.013, 6.776, 10.025], [7.848, 5.216, 13.862], [2.43, 1.911, 6.177], [4.125, 0.563, 11.628], [4.359, 3.236, 10.673], [3.221, 0.689, 10.228], [4.439, 0.126, 8.021], [1.616, 4.348, 11.796], [9.932, 1.533, 7.677], [9.28, 4.826, 11.109], [9.504, 10.119, 11.235], [5.305, 4.489, 11.016], [4.771, 2.489, 9.199], [1.73, 9.713, 12.488], [2.799, 3.652, 10.902], [3.667, 1.329, 8.823], [3.205, 6.506, 9.942], [2.744, 3.464, 5.749], [8.448, 7.494, 6.975], [5.349, 7.185, 15.526], [2.964, 0.242, 12.718], [3.612, 7.319, 6.705], [2.389, 3.636, 18.058], [7.721, 10.218, 6.237], [0.664, 5.128, 6.056], [2.115, 6.365, 8.754], [6.062, 6.389, 8.444], [9.01, 0.748, 10.07], [2.249, 4.91, 6.298], [8.604, 1.15, 8.53], [9.87, 1.815, 6.073], [5.375, 10.116, 11.698], [6.998, 5.492, 16.946], [8.933, 6.251, 10.446], [9.361, 3.34, 5.735], [0.924, 1.578, 5.608], [7.606, 2.42, 8.345], [9.434, 7.773, 8.253], [8.337, 8.736, 5.935], [9.855, 7.356, 9.716], [4.711, 6.505, 7.584], [4.728, 2.112, 11.785], [7.852, 10.403, 7.849], [8.343, 10.068, 12.315], [9.651, 4.77, 6.479], [9.295, 4.494, 8.052], [0.746, 6.589, 9.523], [6.132, 10.405, 5.891], [3.072, 6.178, 5.649], [9.22, 4.732, 14.936], [4.128, 8.732, 6.119], [7.008, 7.414, 7.669], [8.808, 6.131, 6.145], [6.715, 4.896, 8.433], [2.352, 7.602, 7.715], [7.345, 8.154, 16.984], [8.712, 0.802, 5.493], [2.302, 8.462, 11.578], [2.51, 1.845, 7.804], [9.82, 8.673, 10.584], [6.842, 6.066, 12.558], [0.278, 4.299, 10.864], [9.178, 1.74, 24.118], [3.822, 7.02, 19.976], [9.089, 10.351, 20.013], [2.572, 8.617, 20.326], [9.836, 1.733, 20.422], [9.147, 3.491, 22.164], [2.558, 5.308, 20.051], [7.343, 3.158, 19.143], [1.493, 8.726, 24.192], [2.36, 10.299, 18.453], [10.341, 5.255, 20.55], [5.067, 5.214, 20.486], [5.302, 5.228, 22.648], [9.181, 8.732, 24.128], [9.145, 10.479, 22.172], [10.193, 3.733, 18.484], [6.422, 3.482, 22.352], [3.932, 1.733, 24.13], [9.15, 6.99, 22.163], [2.526, 1.778, 20.141], [1.177, 6.984, 22.363], [3.55, 3.444, 20.028], [4.158, 5.408, 17.077], [1.106, 5.429, 16.695], [3.933, 8.723, 24.118], [7.891, 6.981, 23.744], [2.016, 0.611, 15.788], [10.558, 5.236, 22.65], [9.404, 2.206, 13.89], [0.891, 8.731, 16.6], [7.886, 3.486, 23.744], [3.898, 6.962, 22.17], [9.132, 6.987, 20.122], [3.594, 10.497, 20.006], [10.558, 8.731, 22.661], [3.892, 10.485, 22.174], [3.893, 3.472, 22.164], [3.931, 5.219, 24.124], [10.558, 1.734, 22.656], [1.491, 1.734, 24.187], [1.488, 5.234, 24.182], [7.889, 10.483, 23.752], [6.338, 8.913, 18.74], [10.379, 6.965, 18.526], [1.17, 3.484, 22.366], [2.642, 10.48, 23.762], [6.742, 8.729, 24.176], [1.171, 10.481, 22.378], [9.04, 3.606, 20.042], [6.185, 4.996, 18.732], [6.737, 5.232, 24.174], [4.16, 3.23, 15.166], [9.178, 5.24, 24.115], [1.035, 5.19, 18.674], [6.045, 1.7, 18.589], [4.89, 3.408, 18.533], [5.093, 1.675, 20.462], [2.641, 6.976, 23.755], [1.212, 8.75, 18.752], [4.987, 10.426, 18.404], [5.301, 1.733, 22.654], [10.391, 8.707, 20.55], [6.739, 1.739, 24.177], [7.466, 0.296, 18.928], [7.868, 8.528, 19.961], [5.309, 8.727, 22.652], [2.623, 4.23, 16.175], [6.417, 10.483, 22.368], [5.958, 1.344, 14.188], [2.642, 3.48, 23.753], [6.423, 6.978, 22.354], [5.445, 7.047, 18.652], [5.113, 8.804, 20.472], [10.339, 3.438, 14.385], [3.714, 6.931, 16.371], [8.954, 4.794, 12.663], [7.732, 6.682, 14.749], [6.814, 3.962, 14.149], [5.8, 2.726, 15.076], [0.855, 3.019, 15.679], [4.47, 6.894, 12.112], [10.187, 10.124, 18.459], [9.922, 6.93, 16.078], [2.844, 6.239, 15.156], [6.358, 2.273, 16.605], [3.507, 8.793, 15.945], [2.004, 5.888, 12.146], [7.355, 1.795, 12.279], [0.913, 1.628, 17.9], [2.744, 7.277, 18.101], [1.993, 9.515, 15.56], [1.336, 9.08, 13.92], [6.397, 8.724, 13.273], [7.858, 5.505, 19.781]]}, "run_times": ["melt and quench of 2 cells with the learned potential PET-MAD, 64 runs (166 atoms): 2,007 to 5,670 s each on 4 vCPUs (AMD EPYC, Intel Xeon).", "r²SCAN relaxation, 128 runs (166 atoms): 115 to 1,144 s each on 16 vCPUs (AMD EPYC, Intel Xeon).", "HSE06 single point, 4 runs (166 atoms): 723 to 1,045 s each on 16 vCPUs (AMD EPYC, Intel Xeon)."]}